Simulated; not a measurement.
{"formula": "AgInO(SO4)", "space_group": "C2/c", "property": "spin–orbit splittings at the band edges", "method": {"name": "r²SCAN with spin–orbit coupling", "program": "dft", "known_error": "In our tests on 11 semiconductors with no atom heavier than tellurium, r²SCAN's split-off energies were typically 5% under the measured ones (in Carrier and Wei, arXiv:cond-mat/0403409), while its gaps are usually too narrow, and its spin splittings have had only one test against measurement (Sakano et al., arXiv:1205.3005)."}, "notes": ["The bands, and so the gap, were made self-consistent with spin–orbit coupling, with no atom moved.", "The crystal has an inversion, which with time reversal keeps every level twofold, so no band's spins are split.", "Coordinates of k are in the reciprocal axes of the conventional cell.", "The remaining notes are on the crystal's structure and ground state.", "r²SCAN puts Cu's and Ag's filled d levels too high, so such a compound's gap is typically 0.8 to 1.5 eV too narrow, and can close."], "values": {"r²SCAN_gap_without_the_coupling_eV": 2.17, "r²SCAN_gap_with_the_coupling_eV": 2.12, "valence_top_at": "zone-boundary point k = (0, 1, 0)", "conduction_bottom_at": "Γ", "valence_spin_splitting_meV": 0, "valence_spin_splitting_coefficient_α_eV_Å": 0, "conduction_spin_splitting_meV": 0, "conduction_spin_splitting_coefficient_α_eV_Å": 0}, "structure": {"cell": {"a": 7.246, "b": 8.998, "c": 7.271, "beta": 115.96}, "sites": [["Ag", "4e", 0, 0.3325, 0.25], ["In", "4a", 0, 0, 0], ["S", "4e", 0, 0.6738, 0.25], ["O", "4e", 0, 0.0885, 0.25], ["O", "8f", 0.0889, 0.2319, 0.6417], ["O", "8f", 0.1609, 0.4242, 0.8997]], "relaxed_in": "r²SCAN", "starting_structure": "a calculated one from the Alexandria database"}, "ground_state": {"method": "r²SCAN", "program": "dft", "energy_above_hull_meV_per_atom": 58, "magnetic_order": "none"}, "notes_on_the_results": {"notes": ["Without the coupling, neither edge is a threefold level that lies clear of the other bands, so no split-off energy is given."]}, "run_times": {"this_property": ["r²SCAN+SOC single point with band energies (16 atoms, 45 k-points, with a search for the band edges over many further k-points): 17 s on 16 vCPUs (AMD EPYC)."]}}